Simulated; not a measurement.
{"formula": "LaBS3", "space_group": "P2_1/m", "property": "effective masses", "method": {"name": "r²SCAN without spin–orbit coupling or phonons, as the bare bands' conductivity masses, averaged over each edge's carriers at 300 K", "program": "The DFT code and BoltzTraP2 26.3.1", "known_error": "In our tests against HSE06 with spin–orbit coupling, r²SCAN's mean masses were 8% off for the electrons of 12 semiconductors and 13% off for the holes of nine, which were mostly too light."}, "notes": ["A carrier's mass is the harmonic mean over directions.", "The distance to the next band is the least at one k-point, among the states within 0.1 eV of the edge.", "Coordinates of k are in the reciprocal axes of the conventional cell.", "The remaining notes are on the crystal's structure and ground state.", "The gap in r²SCAN is typically 20 to 30% too narrow, by our tests."], "caution": "The crystal's structure or ground state is in some doubt; see the notes after the results.", "values": {"electron_mass_mₑ": 1.1, "electron_masses_by_direction_mₑ": {"along b": 0.59, "at 16° from [10−1]": 1.9, "along [101]": 2.6}, "electron_density_of_states_mass_mₑ": 2.1, "effective_density_of_conduction_states_at_300_K_per_cm3": 7.4e+19, "conduction_bottom_at": "near k = (0.4, 0, −0.6)", "distance_to_the_next_conduction_band_eV": 0.78, "hole_mass_mₑ": 0.64, "hole_masses_by_direction_mₑ": {"along b": 0.43, "at 3° from a": 0.5, "at 3° from the normal to the ab plane": 2.6}, "hole_density_of_states_mass_mₑ": 1.2, "effective_density_of_valence_states_at_300_K_per_cm3": 3.4e+19, "valence_top_at": "near k = (0.57, 0, −0.3)", "distance_to_the_next_valence_band_eV": 0.24}, "structure": {"cell": {"a": 5.377, "b": 6.184, "c": 7.007, "beta": 109.31}, "sites": [["La", "2e", 0.1521, 0.25, 0.2939], ["B", "2e", 0.2138, 0.25, 0.7609], ["S", "2e", 0.9316, 0.25, 0.8481], ["S", "4f", 0.3188, 0.505, 0.6889]], "relaxed_in": "r²SCAN", "starting_structure": "a calculated one from the Alexandria database"}, "ground_state": {"method": "r²SCAN", "program": "dft", "energy_above_hull_meV_per_atom": 66, "magnetic_order": "none"}, "notes_on_the_results": {"notes": ["The remaining notes are on the crystal's structure and ground state.", "The crystal lies 66 meV per atom above another structure of this formula, one built by analogy with a form of PrBS₃, in space group Pna2_1."]}, "run_times": {"this_property": ["r²SCAN single point with band energies, 2 runs (10 atoms, 48 k-points): 7 s (bands at 1 k-point) and 13 s (bands at 77 k-points) on 4 vCPUs (AMD EPYC).", "r²SCAN single point with band energies, 4 runs (10 atoms, 48 k-points): from 6 s (bands at 221 k-points) to 12 s (bands at 320 k-points) on 16 vCPUs (AMD EPYC), summing to 34 s.", "BoltzTraP2, band interpolation and Boltzmann transport (10 atoms, 3 bands, 530 irreducible k-points): 5 s on 4 vCPUs (AMD EPYC).", "Together these used 11 vCPU-minutes."]}}